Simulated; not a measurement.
{"formula": "Cs6Br5Cl", "space_group": "C2/m", "property": "spin–orbit splittings at the band edges", "method": {"name": "r²SCAN with spin–orbit coupling", "program": "dft", "known_error": "In our tests on 11 semiconductors with no atom heavier than tellurium, r²SCAN's split-off energies were typically 5% under the measured ones (in Carrier and Wei, arXiv:cond-mat/0403409), while its gaps are usually too narrow, and its spin splittings have had only one test against measurement (Sakano et al., arXiv:1205.3005)."}, "notes": ["The bands, and so the gap, were made self-consistent with spin–orbit coupling, with no atom moved.", "The crystal has an inversion, which with time reversal keeps every level twofold, so no band's spins are split.", "Coordinates of k are in the reciprocal axes of the conventional cell.", "The remaining notes are on the crystal's structure and ground state.", "The gap of a halide in r²SCAN+rVV10 is typically 25 to 35% too narrow, by our tests."], "caution": "Some of these results are doubtful; see the notes after them.", "structure": {"cell": {"a": 8.786, "b": 15.216, "c": 8.783, "beta": 109.5}, "sites": [["Cs", "4i", 0.2572, 0, 0.747], ["Cs", "8j", 0.2443, 0.3372, 0.7451], ["Br", "2a", 0, 0, 0], ["Br", "4g", 0, 0.3302, 0], ["Br", "4h", 0, 0.1659, 0.5], ["Cl", "2d", 0, 0.5, 0.5]], "relaxed_in": "r²SCAN+rVV10", "starting_structure": "a calculated one from the Alexandria database"}, "values": {"r²SCAN_gap_without_the_coupling_eV": 5.04, "r²SCAN_gap_with_the_coupling_eV": 4.89, "valence_top_at": "near k = (0.67, 0, −0.33)", "conduction_bottom_at": "Γ", "valence_spin_splitting_meV": 0, "valence_spin_splitting_coefficient_α_eV_Å": 0, "conduction_spin_splitting_meV": 0, "conduction_spin_splitting_coefficient_α_eV_Å": 0}, "ground_state": {"method": "r²SCAN+rVV10", "program": "dft", "energy_above_hull_meV_per_atom": 43, "magnetic_order": "none"}, "notes_on_the_results": {"notes": ["Without the coupling, the valence edge at Γ has three levels within 17 meV. With it, the second pair of levels there lies 6.0 meV lower than the first, and the third 180 meV lower. The closest fit to one threefold level has a split-off energy of 176 meV. That doesn't count as a value, since without the coupling another level lies only 75 meV beyond them, and may be among those pairs.", "Without the coupling, the conduction edge isn't a threefold level that lies clear of the other bands, so it gets no split-off energy."]}, "run_times": {"this_property": ["r²SCAN single point, 2 runs (12 atoms): 20 s (3×3×3 k-mesh) and 35 s (80 k-points) on 4 vCPUs (Intel Xeon).", "r²SCAN single point with band energies (12 atoms, 3×3×3 k-mesh, bands at 52 k-points): 16 s on 16 vCPUs (Intel Xeon).", "r²SCAN single point with band energies (12 atoms, 3×3×3 k-mesh, bands at 23 k-points): 32 s on 4 vCPUs (Intel Xeon).", "r²SCAN+SOC single point with band energies (12 atoms, 3×3×3 k-mesh, with a search for the band edges over many further k-points): 22 s on 16 vCPUs (Intel Xeon).", "Together these used 16 vCPU-minutes."]}}